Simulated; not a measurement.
{"formula": "AlOCl", "space_group": "Pmmn", "property": "Seebeck coefficient against doping and temperature", "of": {"carriers": "electrons"}, "method": {"name": "Boltzmann equation at a constant relaxation time, on r²SCAN's bands with spin–orbit coupling and without rVV10", "program": "The DFT code and BoltzTraP2 26.3.1", "known_error": "In our only tests with gaps over 1 eV in r²SCAN, on three oxides and TiCoSb, whose gaps reach 2.2 eV, it fell short of all 14 measured coefficients, typically by a third."}, "notes": ["BoltzTraP2 interpolated the bands from 231 k-points that symmetry leaves distinct, and misses further points near the edges by about 1 meV.", "Each mass is that of one parabolic band with as many electrons and the same conductivity or Seebeck coefficient.", "The values without an axis are for grains of all orientations side by side.", "While one sign of carrier conducts, the coefficient depends on how the relaxation time changes with energy, and not on its length. The second set of values has scattering in proportion to the density of states, which in doped crystals missed measurements by more, nearly always falling short, and sometimes had the wrong sign.", "The highest power factor is sought among the dopings of 10¹⁷ to 10²¹ per cm³ that give the coefficient the carriers' own sign, and leave the Fermi level within 0.5 eV of the gap.", "Doping only moves the Fermi level in the static crystal's bands, which is crude at 10²¹ per cm³. Phonon drag and polarons are left out, and whether the crystal can be so doped or so heated isn't calculated.", "The remaining notes are on the crystal's structure and ground state.", "The gap in r²SCAN+rVV10 is typically 20 to 30% too narrow, by our tests."], "caution": "Some of these results are doubtful; see the notes after them.", "values": {"net_doping_per_cm3": [1e+18, 1e+19, 1e+20, 1e+21], "seebeck_coefficient_microvolt_per_K": {"300 K": [-376, -188, -56, null], "600 K": [-466, -271, -105, null], "900 K": [-520, -323, -144, null]}, "seebeck_coefficient_with_scattering_by_density_of_states_microvolt_per_K": {"300 K": [-327, -146, -34, null], "600 K": [-416, -224, -69, null], "900 K": [-468, -273, -100, null]}, "seebeck_coefficient_by_axis_microvolt_per_K": {"a": {"300 K": [-376, -188, -56, null], "600 K": [-466, -272, -106, null], "900 K": [-520, -324, -146, null]}, "b": {"300 K": [-376, -188, -56, null], "600 K": [-466, -272, -106, null], "900 K": [-520, -324, -145, null]}, "c": {"300 K": [-376, -188, -56, null], "600 K": [-465, -270, -104, null], "900 K": [-518, -321, -142, null]}}, "conductivity_over_relaxation_time_1e18_per_ohm_m_s": {"300 K": [0.07, 0.69, 6.5, null], "600 K": [0.067, 0.67, 6.4, null], "900 K": [0.065, 0.65, 6.2, null]}, "conductivity_over_relaxation_time_by_axis_1e18_per_ohm_m_s": {"a": {"300 K": [0.081, 0.8, 7.6, null], "600 K": [0.079, 0.78, 7.5, null], "900 K": [0.076, 0.76, 7.3, null]}, "b": {"300 K": [0.061, 0.6, 5.7, null], "600 K": [0.059, 0.58, 5.6, null], "900 K": [0.057, 0.57, 5.5, null]}, "c": {"300 K": [0.067, 0.67, 6.2, null], "600 K": [0.065, 0.64, 6.1, null], "900 K": [0.062, 0.62, 5.9, null]}}, "fermi_level_above_the_conduction_band_bottom_eV": {"300 K": [-0.05, 0.02, 0.19, null], "600 K": [-0.15, -0.02, 0.17, null], "900 K": [-0.27, -0.09, 0.15, null]}, "conductivity_mass_in_electron_masses": {"300 K": [0.41, 0.41, 0.43, null], "600 K": [0.42, 0.42, 0.44, null], "900 K": [0.43, 0.43, 0.45, null]}, "seebeck_mass_in_electron_masses": {"300 K": [0.4, 0.4, 0.41, null], "600 K": [0.4, 0.4, 0.41, null], "900 K": [0.41, 0.41, 0.41, null]}, "highest_power_factor_over_relaxation_time_1e10_W_per_m_K2_s": {"300 K": 2.6, "600 K": 7.2, "900 K": 13}, "doping_at_that_power_factor_per_cm3": {"300 K": 2e+19, "600 K": 6e+19, "900 K": 1e+20}, "seebeck_coefficient_at_that_power_factor_microvolt_per_K": {"300 K": -131, "600 K": -135, "900 K": -137}, "gap_of_these_bands_eV": 6.7}, "structure": {"origin_choice": 2, "cell": {"a": 3.142, "b": 3.612, "c": 7.787}, "sites": [["Al", "2a", 0.25, 0.25, 0.1056], ["O", "2b", 0.25, 0.75, 0.0496], ["Cl", "2b", 0.25, 0.75, 0.6797]], "relaxed_in": "r²SCAN+rVV10", "starting_structure": "a calculated one from the Materials Project"}, "ground_state": {"method": "r²SCAN+rVV10", "program": "dft", "energy_above_hull_meV_per_atom": 5, "magnetic_order": "none"}, "notes_on_the_results": {"notes": ["The bands have a gap of 6.70 eV, against a gap of 6.70 eV without spin–orbit coupling.", "Within 0.3 eV of their bottom, the conduction bands have minima at Γ (one valley).", "A null Seebeck coefficient at one doping is where the Fermi level would lie over 0.5 eV beyond the gap, which wasn't calculated.", "The remaining notes are on the crystal's structure and ground state.", "An estimate puts this formula's other structure higher. It rests on a stored DFT result in the DFT code's r²SCAN, shifted by a fit to the scale of the DFT code's r²SCAN+rVV10. Only the shift depends on a structure that a learned potential relaxed."]}, "run_times": {"this_property": ["r²SCAN single point, 2 runs (6 atoms): 5 s (100 k-points) and 7 s (400 k-points) on 4 vCPUs (AMD EPYC).", "r²SCAN single point with band energies, 2 runs (6 atoms, 100 k-points): 5 s (bands at 16 k-points) and 7 s (bands at 130 k-points) on 4 vCPUs (AMD EPYC).", "r²SCAN+SOC single point with band energies, 2 runs (6 atoms, 100 k-points): 6 s (bands at 84 k-points) and 9 s (bands at 151 k-points) on 16 vCPUs (AMD EPYC).", "r²SCAN+SOC single point with band energies (6 atoms, 100 k-points, bands at 36 k-points): 9 s on 4 vCPUs (AMD EPYC).", "BoltzTraP2, band interpolation and Boltzmann transport (6 atoms, 8 bands, 231 irreducible k-points): 7 s on 4 vCPUs (AMD EPYC).", "BoltzTraP2, band interpolation and search for valleys (6 atoms, 8 bands, 231 irreducible k-points): 4 s on 4 vCPUs (AMD EPYC).", "Together these used 6.9 vCPU-minutes."]}}